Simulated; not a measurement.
{"formula": "Cs3Au2Br11", "space_group": "P2_1/c", "property": "relaxed structure and formation energy", "method": {"name": "r²SCAN+rVV10", "program": "dft"}, "notes": ["The values with spin–orbit coupling rest on a further run, with no atom moved. All the others leave it out.", "The hull is built from a list of measured and predicted phases of these elements, in the same method. Most of those were relaxed by a learned potential and then loosely by DFT, which in a few left the potential's cell as it was.", "In our tests the cohesive energies of 22 transition metals missed by 0.4 eV per atom on average, and a compound carries its elements' errors in proportion.", "A label such as Cs1 counts that element's sites, in the structure's order.", "The formation energy is relative to bcc Cs, fcc Au and solid Br₂.", "Our list of phases has no other structure of this formula, so none was compared.", "In our tests on compounds of Rh, Ir, Pd, Pt or Au with oxygen or a halogen, the gap in r²SCAN+rVV10 was typically 30 to 50% narrower than HSE06's, which may itself be too wide."], "structure": {"cell": {"a": 7.619, "b": 15.899, "c": 18.333, "beta": 93.95}, "sites": [["Cs", "4e", 0.2381, 0.0186, 0.4024], ["Cs", "4e", 0.2557, 0.1335, 0.9257], ["Cs", "4e", 0.2544, 0.7292, 0.3267], ["Au", "4e", 0.2443, 0.5027, 0.6706], ["Au", "4e", 0.2619, 0.688, 0.0682], ["Br", "4e", 0.0131, 0.5637, 0.7405], ["Br", "4e", 0.018, 0.0665, 0.0899], ["Br", "4e", 0.0241, 0.7025, 0.1505], ["Br", "4e", 0.069, 0.1712, 0.5677], ["Br", "4e", 0.2381, 0.2364, 0.6812], ["Br", "4e", 0.2559, 0.6601, 0.5436], ["Br", "4e", 0.262, 0.5365, 0.0926], ["Br", "4e", 0.4016, 0.1941, 0.2924], ["Br", "4e", 0.471, 0.5744, 0.7492], ["Br", "4e", 0.4741, 0.0571, 0.0982], ["Br", "4e", 0.5002, 0.6715, 0.9858]], "relaxed_in": "r²SCAN+rVV10", "before_relaxation": {"source": "a measured one from the Crystallography Open Database", "space_group": "P2_1/c", "cell": {"a": 7.706, "b": 16.063, "c": 18.454, "beta": 93.65}, "sites": [["Cs", "4e", 0.2329, 0.0241, 0.4037], ["Cs", "4e", 0.2527, 0.1339, 0.9243], ["Cs", "4e", 0.2571, 0.7239, 0.3268], ["Au", "4e", 0.2437, 0.5016, 0.67], ["Au", "4e", 0.2659, 0.6889, 0.0668], ["Br", "4e", 0.0181, 0.5584, 0.7407], ["Br", "4e", 0.023, 0.0641, 0.09], ["Br", "4e", 0.037, 0.7056, 0.1492], ["Br", "4e", 0.0646, 0.1695, 0.5705], ["Br", "4e", 0.2319, 0.2337, 0.6812], ["Br", "4e", 0.2611, 0.6633, 0.5418], ["Br", "4e", 0.2681, 0.5412, 0.0924], ["Br", "4e", 0.3926, 0.1984, 0.2902], ["Br", "4e", 0.4643, 0.5692, 0.7488], ["Br", "4e", 0.4685, 0.054, 0.0969], ["Br", "4e", 0.4955, 0.6711, 0.984]]}}, "values": {"formation_energy_eV_per_atom": -0.949, "energy_above_hull_meV_per_atom": 0, "cohesive_energy_eV_per_atom": 2.59, "band_gap_eV": 1.44, "gap_is_direct": false, "least_direct_gap_eV": 1.47, "density_g_per_cm3": 5.01, "volume_Å3_per_atom": 34.62, "magnetic_order": "none", "formation_energy_with_spin_orbit_eV_per_atom": -0.95, "band_gap_with_spin_orbit_eV": 1.35, "least_direct_gap_with_spin_orbit_eV": 1.41, "dimensions_of_bonding": 3, "is_polar": false, "nearest_neighbours_Å": {"Au–Br": 2.45, "Br–Br": 2.56, "Cs–Br": 3.57}, "neighbours": {"Cs1 and Cs3": "11 Br at 3.57 to 4.16 Å", "Cs2": "12 Br at 3.59 to 4.35 Å [1 more Br at 4.76 Å]", "Au1": "5 Br (3 at 2.45, 1 at 2.46 and 1 at 3.42 Å) [AuBr₄ square; 1 more Br at 3.98 Å]", "Au2": "6 Br (4 at 2.45 to 2.46 and 2 at 3.43 to 3.49 Å) [AuBr₄ square]", "Br1, Br2, Br3, Br7, Br9 and Br10": "1 Au at 2.45 to 2.46 Å and 3 Cs at 3.57 to 4.05 Å", "Br4": "1 Br at 2.59 Å, 1 Au at 3.43 Å and 4 Cs at 3.60 to 4.35 Å", "Br5": "2 Br at 2.56 and 2.59 Å (178° apart) and 2 Cs at 3.79 and 3.92 Å", "Br6": "2 Au at 2.46 and 3.42 Å and 3 Cs (1 at 3.75, 1 at 4.00 and 1 at 4.13 Å)", "Br8": "1 Br at 2.56 Å and 3 Cs (1 at 3.57, 1 at 3.71 and 1 at 3.89 Å)", "Br11": "1 Au at 2.46 Å and 4 Cs at 3.68 to 3.91 Å"}, "lowest_mixture_of_other_formulas": [{"formula": "Cs2AuBr7", "space_group": "I4/mmm", "share_of_atoms": 0.625, "formation_energy_eV_per_atom": -0.978, "structure_is_from": "Alexandria"}, {"formula": "CsAuBr4", "space_group": "P2_1/c", "share_of_atoms": 0.375, "formation_energy_eV_per_atom": -0.882, "structure_is_by_analogy": true}], "energy_above_that_mixture_meV_per_atom": -7}, "measured": ["Measured at an unlisted temperature: a = 7.706 Å, b = 16.063 Å, c = 18.454 Å and β = 93.65° (Zeitschrift für Naturforschung B 36, 1504, 1981; COD 7209399). The relaxed volume is 2.8% smaller. In the measured cell, the relaxed fractional coordinates put every atom within 0.12 Å of its measured place.", "Measured: volume 35.62 Å³/atom (diffraction)."], "notes_on_the_results": {"notes": ["DFT reaches this structure both by itself and after a learned potential has taken the relaxation's first steps. No distortion of lower symmetry was looked for, except any that an order of spins or orbitals brings, so the crystal may be unstable against one.", "Through its 5 Br, Au1 shares a corner with 1 Au (Au–Br–Au 126°). Through its 6 Br, Au2 shares a corner with 1 Au (Au–Br–Au 126°). That count leaves out Cs.", "The relaxed crystal is itself among the listed phases, one from the Materials Project, and the Materials Project or the COD lists a sample in its space group.", "No moments survive from a start with parallel spins.", "The band gap is indirect, from the zone-boundary point k = (0, 0.5, 0) to the zone-boundary point k = (0.5, 0, 0). The least direct gap lies at the zone-boundary point k = (0.5, 0, 0). Here k is in the reciprocal axes of the conventional cell."], "on_the_method": {"known_error": "On compounds with a large volume per atom in our tests, it missed measured formation enthalpies by 0.06 eV per atom and volumes by 1.7% on average. Its competing phases and elements may have used any of our builds. Put on one zero, their energies agreed within 0.13 meV per atom in nine of ten, but about one magnetic run in fifty ended in another state."}}, "run_times": {"relaxation_and_ground_state": ["The learned potential PET-MAD, first guess at the structure, which DFT may not use (64 atoms): 15 s on 4 vCPUs (AMD EPYC).", "r²SCAN+rVV10 single point, 4 runs (64 atoms): from 25 s (4 k-points) to 61 s (4 k-points, spin-polarised) on 16 vCPUs (Intel Xeon), summing to 3.1 min.", "r²SCAN+rVV10 relaxation, 2 runs (64 atoms, 4 k-points): 57 s (7 steps) and 62 s (8 steps) on 16 vCPUs (Intel Xeon).", "r²SCAN+rVV10 single point with band energies, 2 runs (64 atoms, 4 k-points): 2.2 min (bands at 48 k-points) and 2.5 min (bands at 51 k-points) on 16 vCPUs (Intel Xeon).", "r²SCAN+rVV10+SOC single point with band energies (64 atoms, 4 k-points, bands at 13 k-points): 75 s on 16 vCPUs (AMD EPYC).", "Together these used 3.0 vCPU-hours."]}}